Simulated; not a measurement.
{"formula": "Cu2Sb", "space_group": "P4/nmm", "property": "relaxed structure and ground state", "method": {"name": "optB88-vdW", "program": "VASP 6.6.1", "in_general": "The crystal is relaxed with density functional theory in VASP, a plane-wave PAW code, using optB88-vdW, a nonlocal van der Waals functional, with spin. DFT starts from a learned potential's guess (PET-MAD or PET-OMat) where that lies near the starting structure, and from the starting structure too where the guess goes far. A few collinear magnetic orders are tried wherever a moment survives, and the relaxation keeps the starting symmetry unless such an order lowers it. All this is at 0 K, for perfectly ordered crystals, without zero-point energy, spin–orbit coupling or a Hubbard U. VASP gives the energies, forces and stresses, and our own optimiser moves the atoms and the cell, with the stress corrected for the finite cutoff."}, "values": {"volume_Å3_per_atom": 16.78, "density_g_per_cm3": 8.21, "formation_energy_eV_per_atom": 0.05, "band_gap_eV": 0.0, "magnetic_order": "none"}, "structure": {"origin_choice": 2, "cell": {"a": 4.042, "c": 6.163}, "sites": [["Cu", "2a", 0.75, 0.25, 0], ["Cu", "2c", 0.25, 0.25, 0.2642], ["Sb", "2c", 0.25, 0.25, 0.6991]], "relaxed_in": "optB88-vdW", "starting_structure": "a measured one from the Crystallography Open Database", "before_relaxation": {"space_group": "P4/nmm", "origin_choice": 2, "cell": {"a": 4.001, "c": 6.104}, "sites": [["Cu", "2a", 0.75, 0.25, 0], ["Cu", "2c", 0.25, 0.25, 0.27], ["Sb", "2c", 0.25, 0.25, 0.7]]}}, "measured": ["Measured at an unlisted temperature: a = 4.001 Å and c = 6.104 Å (Zeitschrift für Kristallographie 171, 23, 1985; COD 9008317). The relaxed volume is 3.0% larger. In the measured cell, the relaxed fractional coordinates put every atom within 0.04 Å of its measured place."], "notes_on_the_results": {"notes": ["Relaxed Cu₂Sb: space group P4/nmm, 6 atoms in the primitive cell, 16.78 Å³ per atom, 8.21 g/cm³", "Neighbours: Cu1 has 8 Cu (4 at 2.59 and 4 at 2.86 Å) and 4 Sb at 2.74 Å [cuboctahedron]. Cu2 has 4 Cu at 2.59 Å and 5 Sb (1 at 2.68 and 4 at 2.87 Å). Sb has 9 Cu (1 at 2.68, 4 at 2.74 and 4 at 2.87 Å). The shortest Sb–Sb distance is 3.77 Å.", "Formation energy: 0.050 eV per atom, from fcc Cu (space group Fm-3m) and rhombohedral Sb (space group R-3m).", "Magnetism: no moments. No lower state came from starting with parallel spins.", "Band gap (optB88-vdW): none, so it is a metal. The density of states at the Fermi level, averaged over about 0.1 eV, is 0.32 per eV per atom."]}, "run_times": {"this_calculation": ["VASP, optB88-vdW single point, 4 runs (6 atoms): from 33 s (256 k-points, light settings) to 63 s (490 k-points) on 16 vCPUs, summing to 3.2 min.", "The learned potential PET-OMat, finite-difference Hessian to precondition DFT's relaxation, 2 runs (6 atoms): 10 to 12 s each on 4 vCPUs (AMD EPYC).", "VASP, optB88-vdW relaxation, 2 runs (6 atoms): 2.0 min (490 k-points, 3 steps) and 2.3 min (192 k-points, 4 steps) on 16 vCPUs.", "VASP, optB88-vdW single point with band energies (6 atoms, 490 k-points, bands at 123 k-points): 78 s on 16 vCPUs (AMD EPYC).", "Together these used 2.4 vCPU-hours."]}}